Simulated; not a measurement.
{"formula": "La2Cu2O5", "space_group": "C2/m", "property": "electronic permittivity and Born charges", "method": {"name": "HSE06 perturbation theory, with the ions held, on the structure from r²SCAN, in its magnetic order and averaged over that order's domains", "program": "dft", "known_error": "In our tests of HSE06 on 15 magnetic insulators, beside four in which it gave no value or didn't finish, the electronic permittivity was typically 6% from the measured one, and no crystal's mean error was much over 10%, except in two compounds of Eu, whose values were 20 and 51% too high."}, "notes": ["The indices and the reflectance, at normal incidence, hold well below the gap and above the vibrations, and the polarisability is by Clausius and Mossotti's relation. A single permittivity is a mean over directions, and the single index and the reflectance follow from the mean electronic permittivity. The principal indices are listed lowest first, and the birefringence is their spread.", "Tensors have x along a and y in the plane of a and b, and a Born tensor is that of the atom at its site's listed position, with a row for each direction of the field. An element's sites are numbered in the structure's order.", "The structure's stability wasn't tested in HSE06.", "The remaining notes are on the crystal's structure and ground state.", "r²SCAN can choose the wrong magnetic order, or give one to a crystal that really has none."], "caution": "Some of these results are doubtful; see the notes after them.", "structure": {"cell": {"a": 13.105, "b": 4.032, "c": 5.105, "beta": 110.34}, "sites": [["La", "4i", 0.3811, 0, 0.6791], ["Cu", "4i", 0.0955, 0, 0.7923], ["O", "2a", 0, 0, 0], ["O", "4i", 0.185, 0, 0.5765], ["O", "4i", 0.4123, 0, 0.2077]], "relaxed_in": "r²SCAN", "starting_structure": "a calculated one from the Alexandria database"}, "values": {"electronic_permittivity": 4.81, "refractive_index": 2.19, "principal_refractive_indices": [1.965, 2.151, 2.436], "birefringence": 0.471, "reflectance_below_the_gap": 0.14, "electronic_polarisability_Å3_per_formula_unit": 16.9, "electronic_permittivity_tensor": [[4.36, 0, -0.36], [0, 5.94, 0], [-0.36, 0, 4.13]], "born_charges_e": [{"site": "La", "mean": 4.11, "tensor": [[4.02, 0, 0.22], [0, 4.05, 0], [0.27, 0, 4.27]]}, {"site": "Cu", "mean": 1.83, "tensor": [[1.78, 0, -0.77], [0, 2.71, 0], [-0.87, 0, 1.0]]}, {"site": "O1", "mean": -2.21, "tensor": [[-2.18, 0, 0.34], [0, -2.27, 0], [0.51, 0, -2.18]]}, {"site": "O2", "mean": -2.47, "tensor": [[-2.97, 0, 0.07], [0, -2.56, 0], [0.08, 0, -1.87]]}, {"site": "O3", "mean": -2.37, "tensor": [[-1.74, 0, 0.32], [0, -3.08, 0], [0.27, 0, -2.3]]}]}, "ground_state": {"method": "r²SCAN", "program": "dft", "energy_above_hull_meV_per_atom": 26, "magnetic_order": "antiferromagnetic"}, "notes_on_the_results": {"notes": ["Where the gap without exact exchange is narrow or closed, as it is here, HSE06's electronic permittivity can be far off.", "The remaining notes are on the crystal's structure and ground state.", "Another structure of this formula, a measured one (COD 2005541) in space group Pbam, lies 10 meV per atom below the crystal.", "Without a U, the gap in r²SCAN of a compound with moments on an open d shell can be several times too narrow."]}, "run_times": {"this_property": ["HSE06 single point (18 atoms, 36 k-points, spin-polarised): 54 s on 16 vCPUs (AMD EPYC).", "HSE06 DFPT permittivity and Born charges with their ground state (18 atoms, 36 k-points, further k-points of its own for the field's response, spin-polarised): 5.1 min on 32 vCPUs (AMD EPYC).", "Together these used 3.0 vCPU-hours."]}}